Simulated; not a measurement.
{"film": "amorphous Ga–Zn oxide (Ga:Zn = 5:1)", "defect": "one added H", "series": "Added H atoms in amorphous Ga–Zn oxide (Ga:Zn = 5:1), from site to site", "method": "Plane-wave PAW DFT in our DFT code, at the one k-point (¼, ¼, ¼) and at the film's own fixed lattice. r²SCAN found the structures, with the middle of a smooth cutoff at 330 eV in the searches and then at 540 eV. HSE06, DD-PBE0 and HISS are single points at those structures, at 510 eV. DD-PBE0 has 1/ε∞ = 0.309 of exact exchange, by the film's calculated ε∞, and HISS is a double range-separated hybrid. An even number of electrons was relaxed without spin, and then tested for a lower magnetic state in r²SCAN, but in the hybrids only at saddles with a narrow gap. \"HSE06, relaxed\" is no single point, but has each structure converged again in HSE06. At each charge DFT relaxed starting structures about the site, and for a full shell that stayed there a learned potential proposed more. The lowest form at the site was taken, which needn't be the lowest in the cell. Where hops were searched, it then settled, step by step, into any lower minimum that it reaches with its electrons kept, either over less than 0.2 eV or, if that minimum is no hop away, by a way no higher than its lowest hop. Values are for the settled form unless they say otherwise. H was searched throughout one sphere, of radius 3.5 Å about an O, so its forms lie at different places. At +1 it's a hydroxyl. At −1 it was searched as H⁻ on metal, and separately as a hydroxyl beside two electrons that metals trap within 4.2 Å of the H, and a level takes the lower of those in each method unless it says otherwise. That second search mostly began by drawing two metals together as the O between them made way. It had no learned potential, hops or settling, so how fast its form arises is unknown, and charge 0 wasn't started from it. A hop moves an O or H by over 1.5 Å to another site, or changes what an H is bonded to. It keeps any trapped electrons at every minimum and saddle on its way, and in r²SCAN has a barrier back of at least 0.15 eV. Its barrier is r²SCAN's highest saddle over the start, with no zero-point energy or correction for images. Where it has several, those within 0.1 eV of that one were tested too, and some lower ones, as where its prefactor is large. Its rate adds the waiting time over any of them that lengthens the wait by a quarter or more in some method. An untested one may still be the slowest. A rate is along that one way, and counts no time in any minimum but the start. A hop's end may fall further. A single hop may be undone, so these aren't the activation energies of diffusion. Climbing-image nudged elastic bands (NEBs) ran towards the likeliest neighbouring minima. A saddle was sought at each hump, and any that converged was relaxed down both sides, until saddles, or NEBs with no hump, joined the two ends, or a few rounds had run. The lowest hops found are given, with each sort of end in turn. Rates are from harmonic transition-state theory with quantum modes and no thermal expansion, times Skodje and Truhlar's tunnelling factor for a parabolic barrier. A prefactor is one saddle's rate divided by exp(−barrier/kT), so it includes the zero-point energy, which the barrier leaves out. Every method's rate has r²SCAN's prefactor, in which any other mode within 15 cm⁻¹ of zero counts as 15. The modes are the whole cell's, at the lower cutoff. Structures and charges are r²SCAN's. In, Ga and Zn count as bonded to O within 2.65, 2.35 and 2.5 Å, and to H within 2.45, 2.2 and 2.25. A bond to O is broken or made if it passes that by 0.15 Å on both sides. Coordinates are in Å from the O, the vacant site, the H or the middle of two H.", "film's_making": "The film is modelled by 8 cubic, periodic and stoichiometric cells of 174 atoms, with no surface and no hydrogen of their own. A learned potential cooled each from a melt, at 10 K/ps from 1,900 to 700 K, at no pressure. r²SCAN relaxed the cells to zero pressure, though a cube keeps a shear stress of about 1 GPa, and aged them: it put a vacancy (neutral, and +2) or a proton at each O, or a hydride beside each metal atom, relaxed, undid that and relaxed again, and kept any form that was over 0.04 eV lower with no O–O or metal–metal bond. A wider search can still find lower ones. A sputtered or ALD film isn't made so, and its structure may differ.", "known_errors": "At 34 sites r²SCAN's search was repeated with twice the effort and another seed. Of their 50 lowest barriers, 37 stayed within 0.05 eV. The rest moved by a median of 24%, and three several-fold, mostly as the defect began in another form. At the full cutoff and with opposite finite differences, 12 hops' r²SCAN prefactors moved by 0.08 of a decade (root mean square; 20%), but the harmonic approximation itself wasn't tested. Converged again in cells eight times as large, in r²SCAN at the lower cutoff, 61 barriers moved by 0.10 eV (root mean square; 12% of their mean), and most where the defect rearranges the film widely. Nine more had saddles whose filled level lay over r²SCAN's conduction edge or within 0.3 eV of it, and at least four of those ionised. Even with their electrons kept at the defect, the nine fell by 25% on average (17% in HSE06 at those structures), and two by over 75%. At the same structures, 31 r²SCAN barriers differed in VASP by 0.05 eV (root mean square; 6%). Against the RPA at the same structures, 36 barriers of defects with H were on average 12% lower in r²SCAN, and 7 to 8% in HSE06 and DD-PBE0, while HISS's scattered by 12%. For 24 of bare vacancies, the root mean square difference was 5% in HSE06 and DD-PBE0, 10% in r²SCAN and 14% in HISS. ", "lab_check": "We found no measurement of single hops in a film, or of H⁻'s, so only H⁺'s long-range diffusion was tested. For H⁺ in crystalline In₂O₃, HSE06's diffusivity at 450 °C was 6 times the measured one, within our bar of 30 times, but its activation energy was 44% (0.21 eV) too high, which misses our bar of 25%. In amorphous InGaZnO₄, HSE06's diffusivity (a geometric mean of eight cells) was off from four measured ones by a factor of 12 (from the logarithms' root mean square), within the bar of 30, being about 12 times too low at 100 °C and 19 times too high at 400. Its activation energy was 54% (0.44 eV) over the slope through those four, which misses the bar of 25%, and the other methods' were 46 to 68% over. The search was widened after the first comparison, in which HSE06 had a factor of 14 and 61%. The four are from one study, by way of a later paper's figure, of films rich in H whose ratio we took to be 1:1:1, and don't lie on one line: deuterium's slope up to 200 °C is 0.89 eV, and H's from 300 °C is 1.29. In crystalline ZnO, where we set no bar as measured slopes disagree, HSE06's diffusivity at 300 °C was about 85 times two measured ones, which traps may lower. Models of films' anneals and transistors' drift that were built on like calculations have missed their tests against measurements.", "cell": {"atoms": "Ga60 Zn12 O102", "side_Å": 12.8, "film's_density_g/cm³": 5.2}, "site": "cell 8, site 146, an O that was chosen at random, apart from its cell's others", "charges": [{"charge": "+1", "start": {"hydrogen_is": "a hydroxyl", "hydrogen": [{"nearest_O_Å": 0.981, "next_O_Å": 2.06, "between_those_O_Å": 3.03, "nearest_O's_metals": "Ga at 1.84 Å (4 O), Zn at 2.08 Å (4 O)", "Bader_charge_e": 0.62}]}, "search": "16 relaxations at neighbouring places, 26 NEBs and 27 saddles", "hops": [{"hop": "the proton moves to another O", "saddles_on_the_way": 1, "H_moves_Å": [0.66], "film's_change": {"furthest_move": "Zn by 0.90 Å", "move_over_0.5_Å": "1 Zn, 4 O and 2 Ga", "bonds_broken": "3 Ga–O and 1 Zn–O", "bonds_made": "2 Ga–O and 1 Zn–O"}, "saddle": {"its_unstable_mode_moves_most": "O", "hydrogen": [{"nearest_O_Å": 1.089, "next_O_Å": 1.43, "between_those_O_Å": 2.52, "nearest_O's_metals": "Ga at 1.85 Å (4 O), Zn at 2.12 Å (4 O), Ga at 2.21 Å (5 O)", "Bader_charge_e": 0.64}], "moving_O's_metals": "Ga at 1.80 Å (4 O), Zn at 1.92 Å (4 O)", "atoms_within_3.5_Å_of_the_moving_O_xyz": "O 0.00 0.00 0.00; H 0.56 -1.16 0.62; Ga 0.13 0.07 -1.79; Zn 0.26 1.62 0.99; O 0.95 -2.04 1.13; O -1.27 -1.21 -2.10; Ga -2.65 -0.84 -0.97; O 2.01 2.23 0.27; O -2.61 -1.44 0.75; O -0.54 1.50 -2.77; O 1.70 -0.30 -2.73; O -1.33 -0.86 2.90; O -2.47 1.64 1.75; O -0.36 3.43 0.27; O 0.83 1.36 3.09", "imaginary_wavenumber_cm⁻¹": 52}, "end": {"hydrogen_is": "a hydroxyl", "hydrogen": [{"nearest_O_Å": 0.997, "next_O_Å": 1.71, "between_those_O_Å": 2.71, "nearest_O's_metals": "Ga at 1.84 Å (4 O), Zn at 1.97 Å (4 O)", "Bader_charge_e": 0.64}]}, "end_over_the_start_eV": {"r²SCAN": 0.06, "HSE06": -0.01, "DD-PBE0": -0.06, "HISS": -0.21, "HSE06, relaxed": 0.0}, "barrier_eV": {"r²SCAN": 0.39, "HSE06": 0.37, "DD-PBE0": 0.38, "HISS": 0.33, "HSE06, relaxed": 0.37}, "barrier's_range_across_methods": {"eV": 0.06, "percent_of_their_mean": 17}, "zero-point_change_eV": -0.06, "rates": {"100 °C": {"prefactor_THz": 38.0, "log10_of_the_rate_per_second": {"r²SCAN": 8.3, "HSE06": 8.5, "DD-PBE0": 8.5, "HISS": 9.2, "HSE06, relaxed": 8.5}, "range_in_decades": 0.8, "H's_rate_over_D's": 1.9}, "250 °C": {"prefactor_THz": 23.0, "log10_of_the_rate_per_second": {"r²SCAN": 9.6, "HSE06": 9.8, "DD-PBE0": 9.7, "HISS": 10.2, "HSE06, relaxed": 9.8}, "range_in_decades": 0.6, "H's_rate_over_D's": 1.6}, "400 °C": {"prefactor_THz": 17.0, "log10_of_the_rate_per_second": {"r²SCAN": 10.3, "HSE06": 10.4, "DD-PBE0": 10.4, "HISS": 10.8, "HSE06, relaxed": 10.4}, "range_in_decades": 0.5, "H's_rate_over_D's": 1.4}}}, {"hop": "the proton moves to another O", "saddles_on_the_way": 2, "at_the_highest": "a rearrangement on the way", "H_moves_Å": [3.22], "film's_change": {"furthest_move": "Zn by 0.84 Å", "move_over_0.5_Å": "1 Zn, 1 Ga and 1 O", "bonds_broken": "2 Zn–O", "bonds_made": "2 Ga–O and 1 Zn–O"}, "saddle": {"its_unstable_mode_moves_most": "Zn", "hydrogen": [{"nearest_O_Å": 0.979, "next_O_Å": 1.87, "between_those_O_Å": 2.83, "nearest_O's_metals": "Ga at 1.83 Å (4 O), Zn at 1.97 Å (4 O)", "Bader_charge_e": 0.62}], "moving_O's_metals": "Ga at 1.80 Å (4 O), Ga at 1.80 Å (4 O)", "atoms_within_3.5_Å_of_the_moving_O_xyz": "O 0.00 0.00 0.00; Ga 0.98 0.85 1.24; Ga -0.72 -1.64 0.11; H 0.61 1.89 -1.40; Zn -1.66 1.65 -1.27; O 1.37 2.40 0.23; O 0.07 1.83 -2.21; O -0.09 0.98 2.77; O -1.10 -2.29 -1.59; O -2.63 0.03 -1.44; O 0.30 -2.80 1.13; O -2.44 -1.66 0.86; O 2.58 0.38 2.11; Ga 0.56 0.48 -3.35; O 3.27 0.77 -0.82; O 1.75 -0.82 -2.89", "imaginary_wavenumber_cm⁻¹": 47}, "end": {"hydrogen_is": "a hydroxyl", "hydrogen": [{"nearest_O_Å": 0.982, "next_O_Å": 1.87, "between_those_O_Å": 2.82, "nearest_O's_metals": "Ga at 1.87 Å (4 O), Ga at 1.87 Å (4 O)", "Bader_charge_e": 0.63}]}, "end_over_the_start_eV": {"r²SCAN": 0.01, "HSE06": 0.01, "DD-PBE0": -0.02, "HISS": -0.08, "HSE06, relaxed": 0.02}, "barrier_eV": {"r²SCAN": 0.52, "HSE06": 0.51, "DD-PBE0": 0.48, "HISS": 0.44, "HSE06, relaxed": 0.52}, "barrier's_range_across_methods": {"eV": 0.09, "percent_of_their_mean": 18}, "zero-point_change_eV": 0.03, "rates": {"100 °C": {"prefactor_THz": 0.47, "log10_of_the_rate_per_second": {"r²SCAN": 4.6, "HSE06": 4.8, "DD-PBE0": 5.2, "HISS": 5.8, "HSE06, relaxed": 4.7}, "range_in_decades": 1.2, "H's_rate_over_D's": 1.0}, "250 °C": {"prefactor_THz": 0.56, "log10_of_the_rate_per_second": {"r²SCAN": 6.7, "HSE06": 6.9, "DD-PBE0": 7.2, "HISS": 7.6, "HSE06, relaxed": 6.8}, "range_in_decades": 0.9, "H's_rate_over_D's": 1.0}, "400 °C": {"prefactor_THz": 0.61, "log10_of_the_rate_per_second": {"r²SCAN": 7.9, "HSE06": 8.0, "DD-PBE0": 8.2, "HISS": 8.5, "HSE06, relaxed": 7.9}, "range_in_decades": 0.7, "H's_rate_over_D's": 1.0}}}, {"hop": "the proton moves to another O", "saddles_on_the_way": 2, "H_moves_Å": [2.09], "film's_change": {"furthest_move": "Ga by 0.77 Å", "move_over_0.5_Å": "1 Ga and 1 O", "bonds_broken": "1 Zn–O", "bonds_made": "2 Ga–O"}, "saddle": {"its_unstable_mode_moves_most": "H", "hydrogen": [{"nearest_O_Å": 1.212, "next_O_Å": 1.23, "between_those_O_Å": 2.36, "nearest_O's_metals": "Ga at 1.83 Å (4 O), Ga at 1.95 Å (5 O)", "Bader_charge_e": 0.61}], "atoms_within_3.5_Å_of_the_moving_H_xyz": "H 0.00 0.00 0.00; O -0.79 -0.67 0.62; O 1.11 0.51 -0.10; Ga 0.62 -0.37 1.93; Ga -0.94 -2.17 -0.42; Ga 2.35 -0.45 -1.10; Zn 1.20 2.49 -0.53; O -0.61 -1.86 -2.21; O 1.20 1.28 2.68; O -0.47 1.14 -3.01; Ga -1.79 1.93 -1.93; O 1.53 -1.94 2.15; Ga 0.15 -0.63 -3.28; O -0.63 3.17 -0.89; O 2.46 -2.22 -0.65; O -2.92 1.76 -0.50; O 1.92 -0.39 -2.86; O -0.59 -0.30 3.42", "imaginary_wavenumber_cm⁻¹": 917}, "end": {"hydrogen_is": "a hydroxyl", "hydrogen": [{"nearest_O_Å": 0.975, "next_O_Å": 2.02, "between_those_O_Å": 2.69, "nearest_O's_metals": "Ga at 1.91 Å (4 O), Zn at 2.14 Å (4 O), Ga at 2.35 Å (5 O)", "Bader_charge_e": 0.6}]}, "end_over_the_start_eV": {"r²SCAN": 0.59, "HSE06": 0.6, "DD-PBE0": 0.56, "HISS": 0.49, "HSE06, relaxed": 0.6}, "barrier_eV": {"r²SCAN": 0.93, "HSE06": 0.94, "DD-PBE0": 0.93, "HISS": 0.92, "HSE06, relaxed": 0.94}, "barrier's_range_across_methods": {"eV": 0.02, "percent_of_their_mean": 2}, "zero-point_change_eV": -0.09, "rates": {"100 °C": {"prefactor_THz": 110.0, "log10_of_the_rate_per_second": {"r²SCAN": 1.5, "HSE06": 1.4, "DD-PBE0": 1.5, "HISS": 1.6, "HSE06, relaxed": 1.4}, "range_in_decades": 0.2, "H's_rate_over_D's": 4.6}, "250 °C": {"prefactor_THz": 36.0, "log10_of_the_rate_per_second": {"r²SCAN": 4.6, "HSE06": 4.5, "DD-PBE0": 4.6, "HISS": 4.7, "HSE06, relaxed": 4.5}, "range_in_decades": 0.2, "H's_rate_over_D's": 2.9}, "400 °C": {"prefactor_THz": 21.0, "log10_of_the_rate_per_second": {"r²SCAN": 6.4, "HSE06": 6.3, "DD-PBE0": 6.4, "HISS": 6.4, "HSE06, relaxed": 6.3}, "range_in_decades": 0.1, "H's_rate_over_D's": 2.3}}}]}, {"charge": "−1", "start": {"hydrogen_is": "H on metal", "hydrogen": [{"nearest_O_Å": 2.301, "its_metals": "Ga at 1.55 Å (3 O), Zn at 2.06 Å (4 O)", "Bader_charge_e": -0.42}]}, "search": "22 relaxations at neighbouring places, 15 NEBs and 21 saddles", "ionising": "It can give electrons to the conduction band, as it becomes a hydroxyl. In r²SCAN the lowest such way found has its top 1.83 eV over the start. That is only an upper bound, and has no rate, since the band lies well over its true edge at this k-point.", "hops": [{"hop": "H moves among the metals", "saddles_on_the_way": 2, "at_the_highest": "a rearrangement on the way", "H_moves_Å": [2.7], "film's_change": {"furthest_move": "Ga by 1.56 Å", "move_over_0.5_Å": "2 Ga and 1 O", "bonds_made": "1 Ga–O"}, "saddle": {"its_unstable_mode_moves_most": "Ga", "hydrogen": [{"nearest_O_Å": 2.359, "its_metals": "Ga at 1.70 Å (4 O), Zn at 2.17 Å (4 O)", "Bader_charge_e": -0.49}], "atoms_within_3.5_Å_of_the_moving_H_xyz": "H 0.00 0.00 0.00; Ga -0.89 -1.22 -0.76; Zn 1.39 0.68 -1.52; Ga -1.27 0.19 1.95; O -2.24 -0.54 0.52; O 0.08 -0.65 -2.28; O -0.32 1.71 1.76; O 0.09 -2.60 0.14; O 2.53 -0.82 -0.54; O 0.61 2.47 -1.14; O -0.43 -1.24 2.74; Ga 1.83 -2.50 -0.51; O 2.42 0.20 2.23; O -2.18 2.58 -0.35; Zn 1.48 1.87 2.42; Ga -0.56 -2.89 1.86", "imaginary_wavenumber_cm⁻¹": 122}, "end": {"hydrogen_is": "H on metal", "hydrogen": [{"nearest_O_Å": 2.357, "its_metals": "Ga at 1.65 Å (4 O), Zn at 1.78 Å (4 O)", "Bader_charge_e": -0.45}]}, "end_over_the_start_eV": {"r²SCAN": 0.64, "HSE06": 0.73, "DD-PBE0": 0.79, "HISS": 0.94, "HSE06, relaxed": 0.72}, "barrier_eV": {"r²SCAN": 1.17, "HSE06": 1.23, "DD-PBE0": 1.28, "HISS": 1.41, "HSE06, relaxed": 1.23}, "barrier's_range_across_methods": {"eV": 0.24, "percent_of_their_mean": 19}, "zero-point_change_eV": -0.07, "rates": {"100 °C": {"prefactor_THz": 220.0, "log10_of_the_rate_per_second": {"r²SCAN": -1.4, "HSE06": -2.2, "DD-PBE0": -2.9, "HISS": -4.7, "HSE06, relaxed": -2.2}, "range_in_decades": 3.3, "H's_rate_over_D's": 1.2}, "250 °C": {"prefactor_THz": 150.0, "log10_of_the_rate_per_second": {"r²SCAN": 3.0, "HSE06": 2.4, "DD-PBE0": 1.9, "HISS": 0.6, "HSE06, relaxed": 2.4}, "range_in_decades": 2.4, "H's_rate_over_D's": 1.2}, "400 °C": {"prefactor_THz": 130.0, "log10_of_the_rate_per_second": {"r²SCAN": 5.4, "HSE06": 4.9, "DD-PBE0": 4.5, "HISS": 3.6, "HSE06, relaxed": 4.9}, "range_in_decades": 1.8, "H's_rate_over_D's": 1.1}}}, {"hop": "H moves among the metals", "saddles_on_the_way": 3, "H_moves_Å": [4.1], "film's_change": {"furthest_move": "Ga by 1.60 Å", "move_over_0.5_Å": "1 Ga and 1 O", "bonds_made": "5 Ga–O"}, "saddle": {"its_unstable_mode_moves_most": "H", "hydrogen": [{"nearest_O_Å": 2.073, "its_metals": "Ga at 1.65 Å (4 O), Zn at 1.75 Å (4 O)", "Bader_charge_e": -0.47}], "atoms_within_3.5_Å_of_the_moving_H_xyz": "H 0.00 0.00 0.00; Ga 0.58 1.43 -0.60; Zn 0.58 -0.25 1.63; O -1.30 -0.88 1.36; O 0.00 0.61 -2.17; O 1.68 1.34 1.02; Ga -2.23 0.55 0.73; Zn 0.65 -1.25 -2.28; O -0.67 2.74 -0.28; O 1.63 -1.90 1.61; O -2.79 0.39 -0.99; O 2.88 -0.40 -0.78; Ga -1.84 0.98 -2.48; Ga 2.70 -1.99 0.11; O 1.68 -2.78 -1.18; O 0.17 0.46 3.43; O 2.10 2.41 -1.35", "imaginary_wavenumber_cm⁻¹": 229}, "end": {"hydrogen_is": "H on metal", "hydrogen": [{"nearest_O_Å": 2.222, "its_metals": "Ga at 1.65 Å (4 O), Ga at 1.76 Å (4 O)", "Bader_charge_e": -0.52}]}, "end_over_the_start_eV": {"r²SCAN": 0.47, "HSE06": 0.54, "DD-PBE0": 0.6, "HISS": 0.79, "HSE06, relaxed": 0.54}, "barrier_eV": {"r²SCAN": 1.19, "HSE06": 1.23, "DD-PBE0": 1.26, "HISS": 1.39, "HSE06, relaxed": 1.24}, "barrier's_range_across_methods": {"eV": 0.2, "percent_of_their_mean": 16}, "zero-point_change_eV": -0.04, "rates": {"100 °C": {"prefactor_THz": 9.4, "log10_of_the_rate_per_second": {"r²SCAN": -3.1, "HSE06": -3.6, "DD-PBE0": -4.0, "HISS": -5.8, "HSE06, relaxed": -3.7}, "range_in_decades": 2.7, "H's_rate_over_D's": 1.3}, "250 °C": {"prefactor_THz": 7.8, "log10_of_the_rate_per_second": {"r²SCAN": 1.4, "HSE06": 1.0, "DD-PBE0": 0.8, "HISS": -0.5, "HSE06, relaxed": 1.0}, "range_in_decades": 1.9, "H's_rate_over_D's": 1.2}, "400 °C": {"prefactor_THz": 7.2, "log10_of_the_rate_per_second": {"r²SCAN": 3.9, "HSE06": 3.6, "DD-PBE0": 3.5, "HISS": 2.5, "HSE06, relaxed": 3.6}, "range_in_decades": 1.5, "H's_rate_over_D's": 1.2}}}]}], "note_on_the_runs": "A run of rough relaxations has up to four, with the time of all and the steps of the longest.", "run_times": ["rough r²SCAN relaxations of a search, in our DFT code, 10 runs (175 atoms): 137 to 2,493 s each on 4 vCPUs (AMD EPYC, Intel Xeon).", "rough r²SCAN bands, with their saddles and descents, in our DFT code, 39 runs (175 atoms): 252 to 7,249 s each on 4 vCPUs (AMD EPYC, Intel Xeon).", "rough r²SCAN bands, with their saddles and descents, in our DFT code, 2 runs (175 atoms): 309 to 1,053 s each on 8 vCPUs (AMD EPYC, Intel Xeon).", "r²SCAN saddle search and single point, in our DFT code, 6 runs (175 atoms): 343 to 1,051 s each on 8 vCPUs (AMD EPYC 9755).", "single points in HSE06, DD-PBE0, HISS, with the search for lower states, in our DFT code, 10 runs (175 atoms): 37 to 54 s each on one H100.", "HSE06 saddle search and single point, in our DFT code, 5 runs (175 atoms): 25 to 87 s each on one H100.", "r²SCAN relaxation and single point, in our DFT code, 5 runs (175 atoms): 295 to 464 s each on 8 vCPUs (AMD EPYC 9755).", "HSE06 relaxation and single point, in our DFT code, 5 runs (175 atoms): 20 to 29 s each on one H100.", "the whole cell's rough r²SCAN force constants, by finite differences, in our DFT code, 7 runs (175 atoms): 3,630 to 8,122 s each on 16 vCPUs (AMD EPYC, AMD EPYC 9755).", "the whole cell's rough r²SCAN force constants, by finite differences, in our DFT code (175 atoms): 177 s on one H100.", "single points in r²SCAN, HSE06, DD-PBE0, HISS, with the search for lower states, in our DFT code, 3 runs (175 atoms): 39 to 74 s each on one H100."]}